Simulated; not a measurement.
{"formula": "Ba2AgUO6", "space_group": "C2/m", "property": "effective masses", "method": {"name": "r²SCAN without spin–orbit coupling or phonons, as the bare bands' conductivity masses, averaged over each edge's carriers at 300 K", "program": "The DFT code and BoltzTraP2 26.3.1"}, "notes": ["A carrier's mass is the harmonic mean over directions.", "The distance to the next band is the least at one k-point, among the states within 0.1 eV of the edge.", "The moments are held in their order, which a real crystal may have lost at 300 K. Another order, even of nearly the same energy, can halve or double a heavy mass.", "Values are capped at 50 mₑ. A heavier mass is only rough, and the interpolation's noise can make it far too light.", "In reality an actinide's 5f bands are much changed by spin–orbit coupling and by correlation, which are left out, so the figures for any edge that is made of them are only a rough guide.", "The remaining notes are on the crystal's structure and ground state.", "r²SCAN can choose the wrong magnetic order, or give one to a crystal that really has none."], "caution": "Some of these results are doubtful; see the notes after them.", "structure": {"cell": {"a": 10.867, "b": 5.898, "c": 6.018, "beta": 122.76}, "sites": [["Ag", "2a", 0, 0, 0], ["Ba", "4i", 0.2538, 0, 0.7692], ["U", "2d", 0, 0.5, 0.5], ["O", "4i", 0.2859, 0, 0.3609], ["O", "8j", 0.0425, 0.2536, 0.7879]], "relaxed_in": "r²SCAN", "starting_structure": "a calculated one from the Alexandria database"}, "values": {"electron_mass_mₑ": 10, "electron_masses_by_direction_mₑ": {"along c": 3.9, "along b": 30, "normal to the bc plane": "over 50"}, "electron_density_of_states_mass_mₑ": 12, "effective_density_of_conduction_states_at_300_K_per_cm3": 1e+21, "distance_to_the_next_conduction_band_of_its_spin_eV": 0.86, "hole_mass_mₑ": 1.8, "hole_masses_by_direction_mₑ": {"along b": 0.73, "at 2° from c": 3.6, "at 2° from the normal to the bc plane": "over 50"}, "hole_density_of_states_mass_mₑ": 4.9, "effective_density_of_valence_states_at_300_K_per_cm3": 2.8e+20, "distance_to_the_next_valence_band_of_its_spin_eV": 0.38}, "ground_state": {"method": "r²SCAN", "program": "dft", "energy_above_hull_meV_per_atom": 29, "magnetic_order": "antiferromagnetic"}, "notes_on_the_results": {"notes": ["Electrons: 3.89 mₑ along c, 30.1 along b and 150 normal to the bc plane, with a harmonic mean of 10.1. Their density-of-states mass, with all bands and valleys, is 11.7 mₑ. At the edge's own wavevector, the next band of its spin lies 0.96 eV higher. Among the states within 0.1 eV of the edge, that vertical distance falls to about 0.86 eV.", "Holes: 0.73 mₑ along b, 3.59 at 2° from c and 82 at 2° from the normal to the bc plane, with a harmonic mean of 1.81. Their density-of-states mass, with all bands and valleys, is 4.94 mₑ. At the edge's own wavevector, the next band of its spin lies 0.61 eV lower. Among the states within 0.1 eV of the edge, that vertical distance falls to about 0.38 eV.", "The gap of these bands, 0.58 eV, is well under HSE06's, 1.77, so their edges may be other states than the real ones, or have other shapes.", "The magnetic cell is twice as large as the crystal's primitive cell. That folds the bands, so the next band can be the same one, brought from another wavevector.", "The remaining notes are on the crystal's structure and ground state.", "Without a U, the gap in r²SCAN of a compound with moments on an open d shell can be several times too narrow."], "on_the_method": {"known_error": "We have no test on magnets or on bands as narrow as its electrons', whose masses depend strongly on the functional, and whose real carriers often hop as small polarons."}}, "run_times": {"this_property": ["r²SCAN single point with band energies, 5 runs (20 atoms, 288 k-points, spin-polarised): from 68 s (bands at 262 k-points) to 3.6 min (bands at 320 k-points) on 16 vCPUs (Intel Xeon), summing to 11 min.", "BoltzTraP2, band interpolation and Boltzmann transport (20 atoms, 6 bands, 610 irreducible k-points): 7 s on 4 vCPUs (Intel Xeon).", "Together these used 2.8 vCPU-hours."]}}